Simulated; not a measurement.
{"material": "amorphous As₂₂Si₁₉S₅₉", "family": "chalcogenide glasses", "design": {"Ge": 0, "As": 22, "Sb": 0, "Si": 19, "Ga": 0, "chalcogens": {"S": 100}}, "nominal_atomic_percent": {"As": 22, "Si": 19, "S": 59.0}, "method": "A learned potential (a NEP fitted to r²SCAN-D3) cooled 16 melts of about 400 atoms from 1400 K at 0.5 K/ps in LAMMPS. The melts were cooled under 0.1 GPa, which was then released. The densities and neighbours are the potential's, at 300 K, over the 16 that stayed amorphous. The mean coordination counts an atom's neighbours, which lie within 1.18 times the sum of the covalent radii. The neighbours are counted in the same way. The rest are means over small cells, which the potential quenched faster. r²SCAN-D3 in the DFT code relaxed the atoms without spin, in a cell whose volume the potential had set, and HSE06 was run on the result. A gap lies between a cell's highest filled and lowest empty levels at Γ. The gap without tail states leaves about four orbitals per hundred atoms out of each band. The formation energy is from the elements' crystals, with no correction. The quench is many orders of magnitude faster than any real melt's, and the glass has no hydrogen or pores, so a deposited film may be denser or lighter. This composition may crystallise or unmix when it is really melted. In tests r²SCAN-D3 lowered the potential's resting cells by 20 to 75 meV/atom, so the potential's structures are approximate.", "check_against_measurements": {"summary": "This method's density was compared with 44 bulk chalcogenide glasses. It was 5% low on average and 12% low at worst, and a change between any two was off by 4.4% (root mean square). Between like glasses of one series it did no better than keeping the volume of an atom constant. The error follows the composition, for a reason that is unchecked. Ge–As–Se glasses with at most 25% Ge and at least 60% Se were 6 to 10% too light and GeS₂ 12%, while selenides with 33 to 40% Ge were within 2%, glasses with Ga within about 3%, and tellurides 0 to 5% too light. The number density is the same quantity over the known mean mass, so it has the same errors. No deposited film was compared, and nor was any gap, formation energy or coordination number.", "properties": {"density": {"bar": "met", "least_change_taken_as_resolved": "13%"}, "number density": {"bar": "met", "least_change_taken_as_resolved": "13%"}}}, "density_g_per_cm3": {"mean": 2.232, "standard_error": 0.008}, "atoms_per_nm3": {"mean": 32.994, "standard_error": 0.117}, "mean_coordination": {"mean": 2.612, "standard_error": 0.002}, "formation_energy_ev_per_atom": {"mean": -0.403, "standard_error": 0.005}, "r2scan_gap_ev": {"mean": 1.846, "standard_error": 0.227}, "r2scan_gap_without_tail_states_ev": {"mean": 2.608, "standard_error": 0.045}, "hse06_gap_ev": {"mean": 2.376, "standard_error": 0.257}, "hse06_gap_without_tail_states_ev": {"mean": 3.219, "standard_error": 0.047}, "each_glass_density_g_per_cm3": [2.269, 2.257, 2.277, 2.255, 2.179, 2.196, 2.228, 2.266, 2.228, 2.208, 2.228, 2.219, 2.249, 2.212, 2.259, 2.179], "neighbours": {"As": {"As": {"number": 1.098, "distance_angstrom": 2.526}, "Si": {"number": 0.001, "distance_angstrom": 2.542}, "S": {"number": 1.907, "distance_angstrom": 2.281}}, "Si": {"As": {"number": 0.002, "distance_angstrom": 2.542}, "Si": {"number": 0.046, "distance_angstrom": 2.599}, "S": {"number": 3.999, "distance_angstrom": 2.134}}, "S": {"As": {"number": 0.711, "distance_angstrom": 2.281}, "Si": {"number": 1.288, "distance_angstrom": 2.134}, "S": {"number": 0.004, "distance_angstrom": 2.058}}}, "small_cells": {"asked": 6, "relaxed": 6, "with_hse06": 6, "whose_relaxation_ended_early": 0, "with_crystalline_order": 0}, "run_times": ["a learned potential's quench at 0.5 K/ps in LAMMPS, 4 melts to a run, 4 runs (400 atoms): 4,292 to 5,902 s each on 4 vCPUs (AMD EPYC, Intel Xeon).", "a learned potential's quench of 6 small cells in LAMMPS (80 atoms): 232 s on 4 vCPUs (AMD EPYC).", "r²SCAN-D3 relaxation, 6 runs (80 to 83 atoms): 85 to 315 s each on 16 vCPUs (AMD EPYC, Intel Xeon).", "r²SCAN-D3 single point, 6 runs (80 to 83 atoms): 12 to 29 s each on 16 vCPUs (Intel Xeon).", "HSE06 single point, 6 runs (80 to 83 atoms): 17 to 36 s each on 16 vCPUs (AMD EPYC, Intel Xeon)."]}